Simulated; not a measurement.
{"formula": "Ca2MgAg3", "space_group": "P6_3/mmc", "property": "relaxed structure and formation energy", "method": {"name": "r²SCAN", "program": "dft", "known_error": "On alloys and other crystals with few anions or none in our tests, it missed measured formation enthalpies by 0.05 eV per atom and volumes by 1.5% on average. Its competing phases and elements may have used any of our builds. Put on one zero, their energies agreed within 0.13 meV per atom in nine of ten, but about one magnetic run in fifty ended in another state."}, "notes": ["A learned potential took the relaxation's first steps, and DFT finished it. No distortion of lower symmetry was looked for, except any that an order of spins or orbitals brings, so the crystal may be unstable against one.", "The hull is built from a list of measured and predicted phases of these elements, in the same method. Most of those were relaxed by a learned potential and then loosely by DFT, which in a few left the potential's cell as it was.", "In our tests the cohesive energies of 22 transition metals missed by 0.4 eV per atom on average, and a compound carries its elements' errors in proportion.", "The states at the Fermi level are averaged over about 0.1 eV.", "The formation energy is relative to fcc Ca, hcp Mg and fcc Ag.", "Our list of phases has no other structure of this formula, so none was compared.", "The relaxed crystal is itself among the listed phases, one from the Materials Project."], "values": {"formation_energy_eV_per_atom": -0.249, "energy_above_hull_meV_per_atom": 26, "cohesive_energy_eV_per_atom": 2.66, "band_gap_eV": 0.0, "states_at_fermi_level_per_eV_per_atom": 0.59, "unenhanced_sommerfeld_coefficient_mJ_per_K2_per_mol_of_atoms": 1.38, "density_g_per_cm3": 5.2, "volume_Å3_per_atom": 22.79, "magnetic_order": "none", "dimensions_of_bonding": 3, "is_polar": false, "nearest_neighbours_Å": {"Mg–Ag": 2.85, "Ca–Ag": 3.26}, "neighbours": {"Ca": "9 Ag (3 at 3.26 and 6 at 3.42 Å), 4 Ca (1 at 3.44 and 3 at 3.58 Å) and 3 Mg at 3.46 Å", "Mg": "6 Ag at 2.85 Å and 6 Ca at 3.46 Å [icosahedron]", "Ag": "2 Mg at 2.85 Å, 4 Ag (2 at 2.90 and 2 at 3.02 Å) and 6 Ca (2 at 3.26 and 4 at 3.42 Å) [icosahedron]"}, "lowest_mixture_of_other_formulas": [{"formula": "CaAg", "space_group": "Pnma", "share_of_atoms": 0.667, "formation_energy_eV_per_atom": -0.308, "structure_is_by_analogy": true}, {"formula": "MgAg", "space_group": "Pm-3m", "share_of_atoms": 0.333, "formation_energy_eV_per_atom": -0.211, "structure_is_from": "the Materials Project"}], "energy_above_that_mixture_meV_per_atom": 26}, "structure": {"cell": {"a": 5.914, "c": 9.03}, "sites": [["Ca", "4f", "1/3", "2/3", 0.0596], ["Mg", "2a", 0, 0, 0], ["Ag", "6h", 0.83, 0.66, 0.25]], "relaxed_in": "r²SCAN", "before_relaxation": {"source": "a calculated one from the Materials Project", "space_group": "P6_3/mmc", "cell": {"a": 6.013, "c": 9.063}, "sites": [["Ca", "4f", "1/3", "2/3", 0.0593], ["Mg", "2a", 0, 0, 0], ["Ag", "6h", 0.8311, 0.6622, 0.25]]}}, "notes_on_the_results": {"notes": ["The CaAg in the mixture lies 2 meV per atom below a measured form, which is in space group Cmcm (COD 1509163).", "No lower state came from starting with parallel or opposed spins."]}, "run_times": {"relaxation_and_ground_state": ["The learned potential PET-MAD, first guess at the structure, which DFT may not use (12 atoms): 12 s on 4 vCPUs (Intel Xeon).", "r²SCAN single point, 10 runs: from 11 s (12 atoms, 48 k-points, spin-polarised) to 78 s (24 atoms, 72 k-points, spin-polarised, light settings) on 4 vCPUs, summing to 4.8 min.", "r²SCAN single point (12 atoms, 144 k-points, spin-polarised, light settings): 8 s on 16 vCPUs (AMD EPYC).", "r²SCAN relaxation, 2 runs (12 atoms): 16 s (196 k-points, 4 steps) and 33 s (486 k-points, 5 steps) on 4 vCPUs (Intel Xeon).", "r²SCAN single point with band energies (12 atoms, 245 k-points, bands at 100 k-points): 50 s on 4 vCPUs (Intel Xeon Platinum 8259CL).", "Together these used 29 vCPU-minutes."]}}